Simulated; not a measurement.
{"formula": "CsInSnBr4", "space_group": "I4mm", "property": "relaxed structure and formation energy", "method": {"name": "r²SCAN+rVV10", "program": "dft"}, "notes": ["A learned potential took the relaxation's first steps, and DFT finished it. No distortion of lower symmetry was looked for, except any that an order of spins or orbitals brings, so the crystal may be unstable against one.", "The values with spin–orbit coupling rest on a further run, with no atom moved. All the others leave it out.", "The hull is built from a list of measured and predicted phases of these elements, in the same method. Most of those were relaxed by a learned potential and then loosely by DFT, which in a few left the potential's cell as it was.", "A label such as Br1 counts that element's sites, in the structure's order.", "The formation energy is relative to bcc Cs, fcc In, grey Sn and solid Br₂.", "Our list of phases has no other structure of this formula, so none was compared.", "The gap of a halide in r²SCAN+rVV10 is typically 25 to 35% too narrow, by our tests.", "With spin–orbit coupling a gap in r²SCAN+rVV10 is usually too narrow, so it needn't be nearer the real one than the gap without."], "structure": {"cell": {"a": 5.73, "c": 17.138}, "sites": [["Cs", "2a", 0, 0, 0], ["In", "2a", 0, 0, 0.2802], ["Sn", "2a", 0, 0, 0.6387], ["Br", "2a", 0, 0, 0.4484], ["Br", "2a", 0, 0, 0.7987], ["Br", "4b", 0, 0.5, 0.1392]], "relaxed_in": "r²SCAN+rVV10", "before_relaxation": {"source": "a calculated one from the Alexandria database", "space_group": "I4mm", "cell": {"a": 5.869, "c": 17.469}, "sites": [["Cs", "2a", 0, 0, 0], ["In", "2a", 0, 0, 0.2838], ["Sn", "2a", 0, 0, 0.64], ["Br", "2a", 0, 0, 0.4506], ["Br", "2a", 0, 0, 0.7987], ["Br", "4b", 0, 0.5, 0.1386]]}}, "values": {"formation_energy_eV_per_atom": -1.103, "energy_above_hull_meV_per_atom": 113, "cohesive_energy_eV_per_atom": 2.93, "band_gap_eV": 1.36, "gap_is_direct": true, "least_direct_gap_eV": 1.36, "density_g_per_cm3": 4.05, "volume_Å3_per_atom": 40.19, "magnetic_order": "none", "formation_energy_with_spin_orbit_eV_per_atom": -1.095, "band_gap_with_spin_orbit_eV": 1.17, "least_direct_gap_with_spin_orbit_eV": 1.17, "dimensions_of_bonding": 3, "is_polar": true, "nearest_neighbours_Å": {"Sn–Br": 2.74, "In–Br": 2.88, "Cs–Br": 3.45}, "neighbours": {"Cs": "9 Br (1 at 3.45, 4 at 3.73 and 4 at 4.15 Å)", "In": "1 Br at 2.88 Å [4 more Br at 3.75 Å]", "Sn": "6 Br (1 at 2.74, 4 at 2.87 and 1 at 3.26 Å)", "Br1": "1 In at 2.88 Å, 1 Sn at 3.26 Å (In–Br–Sn 180°) and 4 Cs at 4.15 Å", "Br2": "1 Sn at 2.74 Å and 1 Cs at 3.45 Å", "Br3": "2 Sn at 2.87 Å (180° apart) and 2 Cs at 3.73 Å"}, "lowest_mixture_of_other_formulas": [{"formula": "Cs3In2Br9", "space_group": "P6_3/mmc", "share_of_atoms": 0.667, "formation_energy_eV_per_atom": -1.537, "structure_is_from": "Alexandria"}, {"formula": "InBr3", "space_group": "C2/m", "share_of_atoms": 0.191, "formation_energy_eV_per_atom": -1.007, "structure_is_from": "the Materials Project"}, {"formula": "Sn", "share_of_atoms": 0.143}], "energy_above_that_mixture_meV_per_atom": 113}, "notes_on_the_results": {"notes": ["Through its 6 Br, Sn shares corners with 4 Sn (Sn–Br–Sn 180°). That count leaves out Cs and In.", "No moments survive from a start with parallel spins.", "The band gap is direct, at the zone-boundary point k = (0.5, 0.5, 0). The valence bands are as high at the zone-boundary point k = (0.5, 0.5, 0.5), to within 0.01 eV. Here k is in the reciprocal axes of the conventional cell."], "on_the_method": {"known_error": "On compounds with a large volume per atom in our tests, it missed measured formation enthalpies by 0.06 eV per atom and volumes by 1.7% on average. Its competing phases and elements may have used any of our builds. Put on one zero, their energies agreed within 0.13 meV per atom in nine of ten, but about one magnetic run in fifty ended in another state."}}, "run_times": {"relaxation_and_ground_state": ["The learned potential PET-MAD, first guess at the structure, which DFT may not use (7 atoms): 15 s on 4 vCPUs (AMD EPYC).", "r²SCAN+rVV10 single point, 2 runs (7 atoms, 32 k-points): 9 s and 12 s (spin-polarised) on 4 vCPUs (Intel Xeon).", "r²SCAN+rVV10 relaxation (7 atoms, 32 k-points, 7 steps): 23 s on 4 vCPUs (Intel Xeon).", "r²SCAN+rVV10 relaxation (7 atoms, 147 k-points, 6 steps): 10 s on 16 vCPUs (Intel Xeon).", "r²SCAN+rVV10 single point with band energies, 2 runs (7 atoms, 32 k-points): 13 s (bands at 18 k-points) and 19 s (bands at 40 k-points) on 4 vCPUs (Intel Xeon).", "r²SCAN+rVV10+SOC single point with band energies, 2 runs (7 atoms, 32 k-points): 9 s (bands at 10 k-points) and 16 s (with a search for the band edges over many further k-points) on 16 vCPUs (Intel Xeon).", "Together these used 15 vCPU-minutes."]}}